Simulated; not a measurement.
{"formula": "Pb0.109Mg0.891S", "space_group": "Fm-3m", "property": "random alloy", "of": {"alloy": "Pb1-xMgxS", "x": 0.891}, "method": {"name": "r²SCAN+rVV10 on a special quasirandom cell of 110 atoms, at 0 K and without the entropy of mixing; the gap is HSE06's without spin–orbit coupling, self-consistent on one k-point, plus what a dense mesh adds in the end members, and with degenerate band edges averaged", "program": "The DFT code, and icet 4.0 for the arrangement", "known_error": "In our tests on 56 compounds of Tl, Pb or Bi, HSE06 without spin–orbit coupling missed the measured gap by 0.5 eV on average, and was usually too wide."}, "notes": ["The distances are means over each shared site's 6 nearest atoms.", "The formation energy is relative to hcp Mg, fcc Pb and orthorhombic S₈."], "caution": "Some of these results are doubtful; see the notes after them.", "values": {"band_gap_eV": 3.23, "band_gap_with_spin_orbit_eV": null, "gap_type": null, "bowing_at_this_x_eV": null, "end_members_gaps_in_this_structure_eV": {"PbS": 0.8, "MgS": 3.82}, "mixing_energy_meV_per_atom": 46.6, "interaction_parameter_eV_per_shared_site": 0.959, "formation_energy_eV_per_atom": -1.541, "density_g_per_cm3": 3.42, "volume_Å3_per_atom": 18.51, "volume_above_vegards_law_percent": 1.1, "mean_nearest_neighbour_distances_Å": {"Pb–S": 2.82, "Mg–S": 2.63}}, "structure": {"cell": {"a": 5.291}, "sites": [[{"Pb": 0.109, "Mg": 0.891}, "4a", 0, 0, 0], ["S", "4b", 0.5, 0.5, 0.5]], "relaxed_in": "r²SCAN+rVV10", "starting_structure": "one between the relaxed PbS and MgS, both begun in the structure of PbS, which is a measured one from the Crystallography Open Database"}, "ground_state": {"method": "r²SCAN+rVV10", "program": "dft", "energy_above_hull_meV_per_atom": 47}, "notes_on_the_results": {"notes": ["The valence top has only 2% of its weight at Γ. So the gap is neither direct nor indirect, and may be that of an impurity level within MgS's gap.", "The gap with spin–orbit coupling has no value, since the valence top's levels lie 0.30 eV apart in this cell, and the coupling moves them differently. Taken as it stands, the coupling's change of −0.03 eV would give 3.20 eV.", "The bowing has no value, since a band edge is unlike the end members'. Taken as they stand, the gaps would give 9.58 eV.", "That figure is of the gap from Γ to X, which is 6.91 eV in PbS and 3.82 in MgS.", "The structure is the supercell's average, in PbS's symmetry, and the atoms lie up to 0.38 Å from its sites. A learned potential took the relaxation's first steps, and DFT finished it."]}, "run_times": {"this_property": ["r²SCAN+rVV10 single point, 3 runs (2 atoms): from 3 s (6×6×6 k-mesh) to 8 s (440 k-points) on 4 vCPUs, summing to 16 s.", "r²SCAN+rVV10 relaxation, 2 runs (2 atoms): 5 s (7×7×7 k-mesh, 5 steps) and 5 s (9×9×9 k-mesh, 4 steps) on 4 vCPUs (Intel Xeon 6975P-C).", "r²SCAN+rVV10 single point with band energies, 3 runs (2 atoms): from 3 s (432 k-points, bands at 12 k-points) to 9 s (432 k-points, bands at 97 k-points) on 4 vCPUs, summing to 18 s.", "r²SCAN+rVV10+SOC single point with band energies, 3 runs (2 atoms): from 3 s (6×6×6 k-mesh, bands at 7 k-points) to 7 s (55 k-points, bands at 3 k-points) on 4 vCPUs, summing to 16 s.", "The learned potential PET-MAD, first guess at the structure, which DFT may not use (2 atoms): 11 s on 4 vCPUs (AMD EPYC).", "r²SCAN+rVV10 single point, 4 runs (2 atoms): from 5 s (10×10×10 k-mesh) to 10 s (440 k-points) on 4 vCPUs (Intel Xeon), summing to 27 s.", "r²SCAN+rVV10 relaxation, 3 runs (2 atoms): from 4 s (6×6×6 k-mesh, 2 steps) to 9 s (5×5×5 k-mesh, 5 steps) on 4 vCPUs (Intel Xeon), summing to 22 s.", "r²SCAN+rVV10 relaxation (110 atoms, 2×2×2 k-mesh, 5 steps): 2.4 min on 16 vCPUs (Intel Xeon).", "r²SCAN+rVV10 single point with band energies, 4 runs (2 atoms): from 6 s (6×6×6 k-mesh, bands at 18 k-points) to 7 s (6×6×6 k-mesh, bands at 68 k-points) on 4 vCPUs (Intel Xeon), summing to 25 s.", "r²SCAN+rVV10 single point with band energies (110 atoms, 1 k-point, bands at 4 k-points): 22 s on 16 vCPUs (AMD EPYC).", "The learned potential PET-MAD, relaxations of the shaken end members, with the choice of their supercell (110 atoms): 52 s on 4 vCPUs (AMD EPYC).", "HSE06 single point with band energies, 2 runs (2 atoms, bands at 3 k-points): 7 s (55 k-points) and 9 s (7×7×7 k-mesh) on 16 vCPUs (AMD EPYC).", "HSE06 single point with band energies, 2 runs (2 atoms, bands at 3 k-points): 8 s (55 k-points) and 11 s (5×5×5 k-mesh) on 16 vCPUs (Intel Xeon).", "icet and the learned potential PET-MAD, search for a special quasirandom structure, and its relaxation to start DFT from (110 atoms): 38 s on 4 vCPUs (AMD EPYC).", "r²SCAN+rVV10+SOC single point with band energies (2 atoms, 55 k-points, bands at 3 k-points): 9 s on 4 vCPUs (Intel Xeon).", "HSE06 single point with unfolded bands (110 atoms, 1 k-point, bands at 2 k-points): 36 min on 16 vCPUs (Intel Xeon).", "Together these used 11 vCPU-hours.", "Of these, the runs added for a random alloy's supercell (methods run: r²SCAN+rVV10, a learned potential, HSE06, r²SCAN+rVV10+SOC) used 11 vCPU-hours.", "A calculation may also rest on runs that weren't added for it.", "Its runs, timed or not, include those on its pure end members."]}}